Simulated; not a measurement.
{"formula": "Rb2PtC2", "space_group": "P-3m1", "property": "orbital make-up of the electronic states", "method": {"name": "r²SCAN, with Löwdin's projections of the states", "program": "our DFT code", "known_error": "In our tests on 61 crystals, our DFT code and VASP agreed within 0.05 eV on a centre and 1 point on a share nine times in ten, but another choice of orbitals often changes a share by 10 to 60% of itself, and typically moves a centre by 0.1 eV, or by 0.3 for an early metal's d and 0.7 for a metal's p."}, "notes": ["Our DFT code projects the states on free atoms' orbitals, made orthogonal by Löwdin's method, and our own script averages over energy, so counts and shares are approximate.", "A shell's centre is the mean energy of the middle 80% of its filled states, over all its element's atoms, and its marks are the means around their 10% and 90% points. Its count includes its share of the bonds, so a formally empty shell has one too.", "Energies are from the valence-band top, and states are counted down to −12 eV, or −17 for Rb 4p and C 2p. A shell may have gaps between its marks, so its centre is a mean and needn't be a level. Weight in a distant band can pull a mark far out, and the centre too.", "The shares of the highest filled and the lowest empty state are means over any states that are degenerate with them. Those within 0.3 eV can differ, since a flatter band nearby can outweigh that state.", "These states are calculated without spin–orbit coupling, which would split Pt 5d and Rb 4p.", "The remaining notes are on the crystal's structure and ground state.", "In an intermetallic compound, boride, carbide or silicide of a transition metal, the gap in r²SCAN can be too wide as well as too narrow.", "With spin–orbit coupling a gap in r²SCAN is usually too narrow, so it needn't be nearer the real one than the gap without."], "caution": "Some of these results are doubtful; see the notes after them.", "structure": {"cell": {"a": 5.397, "c": 5.207}, "sites": [["Rb", "2d", "1/3", "2/3", 0.281], ["Pt", "1a", 0, 0, 0], ["C", "2c", 0, 0, 0.3784]], "relaxed_in": "r²SCAN", "starting_structure": "a measured one from the Crystallography Open Database"}, "values": {"filled_shells": {"Rb 4p": {"electrons_per_atom": 6.0, "centre_eV": -11.78, "lower_mark_eV": -12.0, "upper_mark_eV": -11.6}, "Pt 5d": {"electrons_per_atom": 9.1, "centre_eV": -1.98, "lower_mark_eV": -4.8, "upper_mark_eV": -0.9}, "C 2p": {"electrons_per_atom": 3.3, "centre_eV": -3.84, "lower_mark_eV": -9.8, "upper_mark_eV": -1.0}}, "shares_within_0.3_eV_of_the_valence_band_top_percent": {"Pt 5d": 57, "C 2p": 39, "the rest": 3}, "shares_within_0.3_eV_of_the_conduction_band_bottom_percent": {"C 2p": 36, "Pt 5d": 3, "the rest": 61}, "shares_of_the_highest_filled_state_percent": {"Pt 5d": 60, "C 2p": 37, "the rest": 3}, "shares_of_the_lowest_empty_state_percent": {"C 2p": 36, "the rest": 64}}, "ground_state": {"method": "r²SCAN", "program": "our DFT code", "energy_above_hull_meV_per_atom": 0, "magnetic_order": "none"}, "notes_on_the_results": {"notes": ["The highest energy at which Rb 4p holds most of the states is −11.55 eV, and the next band begins 2.75 eV above that.", "The rest of the states lies in shells that aren't named, such as most elements' outer s, or in no orbital, as between the atoms. At the conduction-band bottom it is so large that the named shells are a poor description. Most metals' empty p shells aren't projected on, so their neighbours' counts and shares take in part of that weight."]}, "run_times": {"this_property": ["Our DFT code, r²SCAN single point with density of states (5 atoms, 180 k-points, 1,584-point k-mesh for the density of states): 11 s on 4 vCPUs (AMD EPYC)."]}}